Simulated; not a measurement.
{"formula": "Ni2MnSn", "space_group": "Fm-3m", "property": "surface energy and work function", "of": {"face": "(1 1 1)", "terminations": ["Ni, with Sn at 0.87 Å beneath it as cut", "Mn, with Ni at 0.87 Å beneath it as cut"]}, "method": {"name": "r²SCAN on a slab", "program": "dft", "known_error": "In our r²SCAN tests on four faces of Fe and Ni, work functions were 0.25 to 1.0 eV too low, and Fe's mean surface energy matched measurement; other magnets' are untested."}, "notes": ["Those differ slightly, which adds to the error of any difference between the runs, and can by itself fail a check.", "The slab was started in the crystal's magnetic order, and no other was tried at the face.", "The surface stress is rough: in our test on one face of a metal, it went from 0.8 to 1.9 N/m with the mesh and the thickness.", "The moments are sizes, for each element's outermost atoms, however deep those lie. Each is within a sphere whose radius is about 0.4 of its atom's shortest bond, so a change in that bond at the face changes the value by that alone.", "The cut breaks 25.5 Ni–Mn (2.61 Å), 19.1 Mn–Sn (3.01 Å), 19.1 Ni–Ni (3.01 Å) and 12.7 Ni–Sn (2.61 Å) bonds per nm², for the two new faces together.", "The slab's two sides differ, so its energy and stress are their means, and any pair of numbers is in the order of the terminations.", "The slab is bare and stoichiometric. A learned potential (PET-OMat) chose its cut and starting positions, from which r²SCAN relaxed it, with its middle held. A reconstruction may have been missed, and no other thickness was tried.", "The values leave out spin–orbit coupling.", "The remaining notes are on the crystal's structure and ground state.", "r²SCAN can give a metal moments that are too large, or that the real one lacks, and can choose the wrong order."], "values": {"mean_surface_energy_J_per_m2": 1.61, "work_function_eV": [4.31, 3.67], "mean_tensile_surface_stress_averaged_over_directions_N_per_m": 1.0, "outer_atoms_move_out_from_slab_middle_A": [{"Ni": -0.38}, {"Mn": -0.09}], "moment_within_spheres_of_topmost_atoms_μB": [{"Mn": 3.65}, {"Mn": 4.09}], "their_moment_within_spheres_in_the_crystal_μB": [{"Mn": 3.84}, {"Mn": 3.84}]}, "structure": {"cell": {"a": 6.019}, "sites": [["Ni", "8c", 0.25, 0.25, 0.25], ["Mn", "4a", 0, 0, 0], ["Sn", "4b", 0.5, 0.5, 0.5]], "relaxed_in": "r²SCAN", "starting_structure": "a measured one from the Crystallography Open Database", "slab": {"atoms": 12, "thickness_A": 10.4, "surface_cell": {"a": 4.26, "b": 4.26, "gamma": 120.0}}}, "ground_state": {"method": "r²SCAN", "program": "dft", "energy_above_hull_meV_per_atom": 11, "magnetic_order": "ferromagnetic"}, "notes_on_the_results": {"notes": ["Another cut of this face gives 1.67 J/m²."]}, "run_times": {"this_property": ["The learned potential PET-OMat, first guess at the structure, which DFT may not use (4 atoms): 10 s on 4 vCPUs (AMD EPYC).", "The learned potential PET-OMat, screening and relaxations of candidate slabs, 3 runs (at most 96 atoms): from 28 s (1 face) to 2.5 min (8 faces) on 16 vCPUs (AMD EPYC), summing to 3.5 min.", "r²SCAN relaxation in a fixed cell, 2 runs (spin-polarised, cell with vacuum, 4 steps): 81 s (20 atoms, 54 k-points) and 98 s (12 atoms, 81 k-points) on 4 vCPUs.", "r²SCAN relaxation in a fixed cell, 3 runs (spin-polarised, cell with vacuum): from 27 s (16 atoms, 81 k-points, 4 steps) to 88 s (32 atoms, 45 k-points, 5 steps) on 16 vCPUs (AMD EPYC), summing to 2.7 min.", "r²SCAN single point (20 atoms, 117 k-points, spin-polarised, cell with vacuum): 27 min on 4 vCPUs (Intel Xeon Platinum 8488C).", "r²SCAN single point, 4 runs (spin-polarised): from 40 s (12 atoms, 169 k-points, cell with vacuum) to 97 s (4 atoms, 3,627 k-points) on 4 vCPUs, summing to 4.3 min.", "r²SCAN single point, 5 runs (spin-polarised): from 41 s (16 atoms, 169 k-points, cell with vacuum) to 2.7 min (8 atoms, 2,002 k-points) on 16 vCPUs (AMD EPYC), summing to 7.9 min.", "Together these used 6.0 vCPU-hours.", "These runs were for 5 cuts of its faces together."]}}